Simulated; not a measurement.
{"formula": "Pd3Pt3B2", "space_group": "Cmcm", "property": "optical response and colour of a metal", "method": {"name": "r²SCAN", "program": "dft", "known_error": "In our tests on 21 metals, its reflectance near 633 nm missed the measured one by 4 percentage points in the median, but by 19 to 28 in copper, TiN and AuAl₂, and in an earlier test by 38 in VN."}, "notes": ["The spectrum is that of independent particles, without local fields or spin–orbit coupling. The free electrons' damping isn't calculated, but taken as 0.1 eV. The transitions between bands are smeared by 0.1 eV, and their lifetimes, which would smooth peaks and dips, are left out.", "A reflectance is a flat surface's at normal incidence, and the colour is that of its mirror reflection in daylight. They and ε are means over polarisations. The film is free-standing and has that mean ε, and the sunlight is AM1.5G. The sphere is far smaller than the wavelength, and a value for a range is a mean over photon energy.", "The lowest plasmon is taken as the first energy at which ε₁ rises through zero with an ε₂ under 2, or under 5 if that zero is sharp. The strongest peak of energy loss can lie far higher. Over 8 eV ε₁ often grazes zero, so the plasmon can be many eV wide, and another zero could have counted. Its energy hasn't been tested against measurement."], "structure": {"cell": {"a": 3.718, "b": 10.321, "c": 11.146}, "sites": [["Pd", "4c", 0, 0.1354, 0.25], ["Pd", "8f", 0, 0.4872, 0.1262], ["Pt", "4c", 0, 0.8323, 0.25], ["Pt", "8f", 0, 0.1501, 0.0074], ["B", "8f", 0, 0.3111, 0.6136]], "relaxed_in": "r²SCAN", "starting_structure": "a calculated one from the Alexandria database"}, "values": {"unscreened_plasma_energy_of_free_electrons_eV": 5.14, "least_unscreened_plasma_energy_over_polarisations_eV": 4.39, "polarisation_of_plasmon_and_onset": "along c", "lowest_plasmon_eV": 22.48, "interband_onset_eV": null, "reflectance_percent": {"450 nm": 50, "550 nm": 52, "633 nm": 56, "650 nm": 57}, "permittivity_at_633_nm": {"ε1": -3.5, "ε2": 17}, "interband_ε2": {"0.5 eV": 73, "0.75 eV": 44, "1 eV": 34, "1.25 eV": 28, "1.5 eV": 23, "2 eV": 16, "3 eV": 13, "5 eV": 7.7}, "plasmonic_quality_−ε1/ε2_at_633_nm": 0.21, "colour_CIELAB": {"L*": 78, "a*": 2, "b*": 3, "C*": 3}, "sunlight_absorbed_by_an_opaque_piece_percent": 38, "daylight_through_a_10_nm_film_percent": 27, "width_of_hyperbolic_range_eV": 0.0, "absorption_of_a_small_sphere_in_water_um2_per_um3": {"400 to 700 nm": 17, "700 to 1350 nm": 5.0}, "mean_interband_ε2_from_800_to_2500_nm": 37}, "ground_state": {"method": "r²SCAN", "program": "dft", "energy_above_hull_meV_per_atom": 23, "magnetic_order": "none"}, "notes_on_the_results": {"notes": ["The free electrons' plasma energy is 5.14 eV (5.0 along a, 4.4 along b and 5.9 along c). The plasmon is given for light polarised along c, where the crystal conducts best. That polarisation's ε₁ first rises through zero at 7.18 eV, but with an ε₂ of 4.3 that is too damped to count as a plasmon. With such a loss a zero counts only if its width is under a fifth of its energy, and this one's width is more than that energy. The lowest zero that is sharp, or has little loss, is the plasmon at 22.48 eV.", "For light polarised along c, the ε₂ of the transitions between bands is already over 1 at 0.3 eV, the lowest energy that is looked at, so no onset is given. A clear window, in which it stays under 1 just above the plasmon, is looked for only where the plasmon lies under 5 eV.", "At 633 nm, depending on the polarisation, it reflects 54% along a, 54% along b and 61% along c, a contrast of 7 points.", "The absorption of a small sphere of it in water has no strong, clear peak between 0.5 and 5 eV, but rises to 65 μm² per μm³ by 5 eV. The sphere's plasmon needs ε₁ near −3.5 and a small ε₂.", "From 7.18 eV to 8 eV, the highest that is looked at, ε₁ is negative for one polarisation and positive for another, and that is the widest of several such stretches. But to count as hyperbolic it has to be larger in size than ε₂ in both, and no such range is 0.05 eV wide. Within that stretch it comes nearest at 7.88 eV, where ε is −0.63 + 3.4i along a, −0.55 + 4.4i along b and 0.66 + 4.0i along c."]}, "run_times": {"this_property": ["r²SCAN single point with independent-particle optics (16 atoms, 324 k-points, 243 bands, k·p interpolation between the k-points): 64 s on 16 vCPUs (AMD EPYC)."]}}